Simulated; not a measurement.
{"formula": "Ag2BiV3S6", "space_group": "P-62m", "property": "Bader charges", "method": {"name": "r²SCAN, with Bader's analysis of the density", "program": "our DFT code", "known_error": "In our tests on over 100 crystals, our DFT code's and VASP's mean charges of an element differed by 0.01 e in the median, and by about 0.3 e at most, in perchlorates, where our DFT code's match a calculation with all the electrons."}, "notes": ["A Bader charge is not an oxidation state: in a salt it's usually smaller, and in an alloy it also counts how the atoms share the space.", "Our own script averages the atoms' charges, and gives any maximum of the density on a bond between two like atoms of a non-metal or metalloid to those atoms.", "Electrons between the atoms, as in an electride, count as an atom's unless the density has a maximum there.", "The values leave out spin–orbit coupling.", "The remaining notes are on the crystal's structure and ground state.", "Without a U, r²SCAN can turn an insulating sulfide or selenide with moments into a metal, as r²SCAN did GaV₄S₈ in our tests, though most such metals had no gap in HSE06 either.", "r²SCAN can give a metal moments that are too large, or that the real one lacks, and can choose the wrong order."], "caution": "The crystal's structure or ground state is in some doubt; see the notes after the results.", "values": {"mean_charges_e": {"Ag": 0.21, "Bi": 0.41, "V": 1.45, "S": -0.86}, "mean_basin_volumes_Å3": {"Ag": 21.5, "Bi": 28.6, "V": 9.0, "S": 20.1}}, "structure": {"cell": {"a": 5.518, "c": 8.306}, "sites": [["Ag", "2c", "1/3", "2/3", 0], ["Bi", "1a", 0, 0, 0], ["V", "3g", 0.3409, 0, 0.5], ["S", "2e", 0, 0, 0.331], ["S", "4h", "1/3", "2/3", 0.322]], "relaxed_in": "r²SCAN", "starting_structure": "a calculated one, made by putting other elements into a structure from the Materials Project or the Crystallography Open Database and relaxing it with the learned potential PET-OMat"}, "ground_state": {"method": "r²SCAN", "program": "our DFT code", "energy_above_hull_meV_per_atom": 72, "magnetic_order": "antiferromagnetic"}, "notes_on_the_results": {"notes": ["The remaining notes are on the crystal's structure and ground state.", "In its magnetic order, a distortion shifts atoms by up to 0.07 Å, which is averaged out in the structure that is given."]}, "run_times": {"this_property": ["Our DFT code, r²SCAN single point with Bader charges (24 atoms, 300 k-points, spin-polarised): 13 min on 16 vCPUs (AMD EPYC)."]}}